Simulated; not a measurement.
{"formula": "CsNa(ClO4)2", "space_group": "R-3m", "property": "band gap", "method": {"name": "HSE06, without phonons or spin–orbit coupling, but for the values that name the coupling", "program": "dft"}, "structure": {"cell": {"a": 5.575, "c": 20.737}, "sites": [["Cs", "3a", 0, 0, 0], ["Na", "3b", 0, 0, 0.5], ["Cl", "6c", 0, 0, 0.2246], ["O", "6c", 0, 0, 0.1552], ["O", "18h", 0.1416, 0.8584, 0.2483]], "relaxed_in": "r²SCAN", "starting_structure": "a calculated one from the Open Quantum Materials Database"}, "values": {"band_gap_eV": 7.83, "gap_type": "direct", "valence_top_at": "Γ", "conduction_bottom_at": "Γ", "least_direct_gap_eV": 7.83, "band_gap_with_spin_orbit_eV": 7.83}, "ground_state": {"method": "r²SCAN", "program": "dft", "energy_above_hull_meV_per_atom": 35, "band_gap_eV": 6.61, "magnetic_order": "none"}, "notes_on_the_results": {"notes": ["Spin–orbit coupling doesn't change the gap in r²SCAN on this structure, and so is taken not to change HSE06's."], "on_the_method": {"known_error": "In our tests on 19 crystals other than halides to which it gave over 6 eV, HSE06 missed the measured gap, mostly an edge of absorption, by 0.65 eV on average, and was usually too narrow."}}, "run_times": {"this_property": ["HSE06 single point with band energies (12 atoms, 36 k-points, bands at 3 k-points): 11 s on 16 vCPUs (Intel Xeon).", "r²SCAN+SOC single point with band energies (12 atoms, 4×4×4 k-mesh, with a search for the band edges over many further k-points): 10 s on 16 vCPUs (Intel Xeon).", "Together these used 5.6 vCPU-minutes.", "Of these, the runs added for a study of the band edges with spin–orbit coupling (methods run: r²SCAN+SOC) used 2.7 vCPU-minutes.", "A calculation may also rest on runs that weren't added for it."]}}